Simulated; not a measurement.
{"formula": "ZrFe4Ge2", "space_group": "Pnnm", "property": "magnetocrystalline anisotropy and orbital moments", "method": {"name": "r²SCAN with spin–orbit coupling, in the projected form, by second variation, summed by tetrahedra, without the spins' canting", "program": "dft", "known_error": "On 20 ferromagnetic metals in our tests, given their measured structures and orders, it had the measured easy direction for 16 and the anisotropy constant within a factor of two for 10, but another order can reverse its sign. r²SCAN has no unique form for spins that can tilt. On 60 random magnets with small cells, in the DFT code but with smearing, older PAW data and coarser k-meshes, the spin–orbit part in its multicollinear form, which we trust less, differed from the projected form's by a median of 21%, and had the other sign for 6."}, "notes": ["These values belong to the calculated collinear order, which may well not be the real one, and another order would have others.", "The anisotropy field is 2K/M, the magnetic hardness is √(K/μ₀M²), and the bound on the energy product is for a coercivity as large as that field.", "An element's sites are numbered as they come in the structure.", "The remaining notes are on the crystal's structure and ground state.", "r²SCAN puts the magnetic metals Cr, Fe and Co too low in energy beside many of their compounds, so one that has been made can seem unstable, most of all where that element is among its competing phases.", "r²SCAN can give a metal moments that are too large, or that the real one lacks, and can choose the wrong order."], "values": {"anisotropy_constant_MJ_per_m3": 0.42, "anisotropy_energy_meV_per_magnetic_atom": 0.065, "easy_axis": "a", "hard_axis": "c", "direction_is_clear_of_the_k_point_error": true, "anisotropy_field_T": 0.91, "magnetic_hardness_parameter": 0.63, "bound_on_the_energy_product_kJ_per_m3": 263, "spin_magnetisation_T": 1.15, "orbital_moments_μB": {"spins along a": {"Zr": -0.015, "Fe1": 0.065, "Fe2": 0.062}, "spins along b": {"Zr": -0.014, "Fe1": 0.059, "Fe2": 0.056}}}, "structure": {"cell": {"a": 6.558, "b": 7.505, "c": 4.052}, "sites": [["Zr", "2a", 0, 0, 0], ["Fe", "4g", 0.1392, 0.3751, 0], ["Fe", "4g", 0.4299, 0.147, 0], ["Ge", "4g", 0.2608, 0.6852, 0]], "relaxed_in": "r²SCAN", "starting_structure": "a calculated one, made by putting other elements into a structure from the Materials Project or the Crystallography Open Database and relaxing it with the learned potential PET-OMat"}, "ground_state": {"method": "r²SCAN", "program": "dft", "energy_above_hull_meV_per_atom": 42, "magnetic_order": "ferromagnetic"}, "notes_on_the_results": {"notes": ["Spin–orbit coupling is added to the collinear state by second variation. In r²SCAN the spin moments within atomic spheres are Zr −0.14, Fe1 2.70, Fe2 2.52, Ge −0.03 μB.", "The easiest direction is a. Spins along b cost 0.065 meV per magnetic atom more, and along c, the hardest, 0.106. The barrier between the first two is K = 0.42 MJ/m³, to within about 0.03 from the k-points and how they are summed.", "In meV per magnetic atom, the energy along b less that along a is made of +0.059 from spin–orbit coupling in second variation with smearing, +0.010 from removing the smearing and −0.004 from the dipolar fields between the atoms (without a sample's shape). Half the change in each element's spin–orbit energy is Zr +0.009, Fe +0.067, Ge −0.017. That splits what two elements cause together equally between them, and would add up to the first part if second order were exact.", "Orbital moments are means over a site's atoms, projected on orthogonalised (Löwdin) atomic orbitals, in second variation, and positive where parallel to the atom's spin.", "The dipolar part is summed over the spin density of the run without spin–orbit coupling. It leaves out each atom's field on itself, taking an atom to be all the points that lie nearest to it. With touching spheres as the atoms, it would be −0.003 meV per magnetic atom, in place of −0.004.", "In its projected form, r²SCAN sees the spin density only along the direction that is being tested, so a tilt of the spins away from that direction has no exchange field. Symmetry lets the spins cant when they lie along some of these directions. The projected form leaves out the energy of that canting, which can exceed the whole anisotropy, and reverse its sign.", "The finest k-mesh has 2,000 points. The directions' energies are summed on it by tetrahedra, which have no smearing but converge more slowly with the k-mesh. The density, the spin and orbital moments and the elements' shares have a Gaussian smearing of 0.1 eV. The PAW data and the cutoff, of 561 eV, are the defaults of the DFT code.", "The anisotropy is for 0 K, and includes the dipolar energy. We haven't tested the orbital moments against measurements. The anisotropy belongs to the distorted crystal, and can be quite different in space group P4_2/mnm, with which the relaxation began.", "The remaining notes are on the crystal's structure and ground state.", "The crystal's relaxation began in space group P4_2/mnm with 14 atoms in the primitive cell, and didn't keep that symmetry."]}, "run_times": {"this_property": ["r²SCAN single point (14 atoms, 250 k-points, spin-polarised): 56 s on 8 vCPUs (Intel Xeon).", "NumPy and SciPy, dipolar sum over the spin density: 9 s on 8 vCPUs (Intel Xeon).", "r²SCAN single point with force-theorem magnetic anisotropy, continued from the converged state (14 atoms, 250 k-points, 2,000-point k-mesh for the non-self-consistent bands, spin-polarised): 11 min on 8 vCPUs (Intel Xeon).", "Together these used 94 vCPU-minutes."]}}